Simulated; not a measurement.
{"formula": "WN", "space_group": "P-6m2", "property": "dilute substitutional solute", "of": {"solute": "O", "on_the_site_of": "N"}, "method": {"name": "r²SCAN supercell, relaxed in a fixed cell and corrected for its strain", "program": "dft", "known_error": "In pure non-magnetic metals, plain r²SCAN missed 22 measured heats of solution by 0.13 eV on average and up to 0.5, 32 changes of volume by 0.6 Å³ and up to 3.8, with transition metals' the worst, and 18 bindings with a vacancy by 0.07 eV and up to 0.2, and all three heats at saturation were 0.3 to 0.7 eV too high; no compound was checked."}, "notes": ["One atom of O took the place of one of N in a supercell of 64 atoms that repeats every 9.5 Å, and the atoms were relaxed in the fixed cell.", "No site between the atoms was calculated. Each relaxation kept its starting symmetry, so a lower form with less would have been missed. Zero-point motion and the entropy of vibrations are left out.", "The values leave out spin–orbit coupling.", "The remaining notes are on the crystal's structure and ground state.", "A real form can lie above another if it is made at high pressure or temperature. DFT can also misrank two forms, as r²SCAN puts rutile above anatase, and hcp Co above bcc."], "structure": {"cell": {"a": 2.852, "c": 2.891}, "sites": [["W", "1a", 0, 0, 0], ["N", "1d", "1/3", "2/3", 0.5]], "relaxed_in": "r²SCAN", "starting_structure": "a calculated one from the Materials Project"}, "values": {"replaces": "N", "heat_of_solution_from_its_element_eV": -1.11, "chemical_potential_of_the_replaced_atom_for_that_heat_from_its_element_eV": -0.94, "heat_of_solution_at_saturation_eV": 2.05, "change_of_volume_Å3_per_solute_atom": 2.3}, "ground_state": {"method": "r²SCAN", "program": "dft", "energy_above_hull_meV_per_atom": 326, "magnetic_order": "none"}, "notes_on_the_results": {"notes": ["Its heat of solution on N is −1.11 eV, counted from O₂ molecules, so dissolving it gives off heat. By these energies the host can't form from its gas at 1000 K and 1 bar, so that is in the growth that needs the least of it, with a chemical potential, counted from the element at 0 K, of −0.94 eV for N, in equilibrium with elemental W. At saturation the heat on N is 2.05 eV, with chemical potentials, counted from the elements at 0 K, of −3.15 eV for O and −0.94 eV for N, in equilibrium with elemental W and solid WO₂ from the Materials Project. The higher that is, the less dissolves there. The other elements' sites weren't calculated, and may be cheaper. The host lies 313 meV per atom above its competing phases, which set the chemical potentials. Its own atoms' are on average that much higher, and one element's may be several times that, which would shift the heats.", "Relaxing moves the nearest atoms: 6 W by 0.10 Å outwards on average. By the cell's stress and the host's bulk modulus, each atom of O would swell the crystal by 2.3 Å³, or 22% of a mean atom's volume. No moment was put on the solute.", "The remaining notes are on the crystal's structure and ground state.", "The crystal lies 326 meV per atom above another structure of this formula, one from OQMD in space group Pm-3m."]}, "run_times": {"this_property": ["Choice of a supercell: 3 s on 16 vCPUs (AMD EPYC).", "r²SCAN single point, 3 runs (2 atoms, 6,912 k-points): 20 to 26 s each on 4 vCPUs (AMD EPYC), summing to 67 s.", "r²SCAN single point, 2 runs (64 atoms): 52 s (3×3×3 k-mesh, spin-polarised) and 1.9 min (6×6×6 k-mesh) on 16 vCPUs (AMD EPYC).", "r²SCAN relaxation in a fixed cell, 2 runs (64 atoms, 3×3×3 k-mesh): 41 s (6 steps) and 43 s (5 steps) on 16 vCPUs (AMD EPYC).", "Together these used 71 vCPU-minutes.", "Its runs, timed or not, include those on the perfect crystal, but not any shared ones behind its elements' energies and its competing phases."]}}